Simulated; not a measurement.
{"formula": "NaIO4", "space_group": "I4_1/a", "property": "the electronic and static permittivities, Born charges and optical vibrations at Γ", "method": {"name": "the dielectric response, starting from the crystal as relaxed in revPBE", "program": "our DFT code", "run_in": "revPBE", "as_run": ["Our DFT code calculated the response to a field and the vibrations at Γ by perturbation theory in revPBE, for the relaxed crystal."], "by_quantity": ["birefringence: revPBE, of the electrons alone, at long wavelengths; in size", "refractive index: revPBE, of the electrons alone, at long wavelengths"], "in_general": "Perturbation theory gives the electronic permittivity and, except in most magnets, the Born charges. Where it can't take the ground state's functional, another stands in. Harmonic vibrations give the ions' part. Against measurements, r²SCAN's electronic permittivity was typically 5% off (HSE06's 2%), at worst 31% high or 66% low, and the top frequency 3%. Across 120 crystals, r²SCAN's static permittivity was typically 4% off below 20, and 21% above. Our DFT code gives the electrons' response and force constants. A repeat uses VASP. Our own scripts take slopes where runs give only forces or Berry phases, impose symmetry and sum rules, find the modes, and apply Gonze and Lee's formulas."}, "notes": ["Our DFT code calculated the response to a field and the vibrations at Γ by perturbation theory in revPBE, for the relaxed crystal."], "values": {"electronic_permittivity": 2.79, "static_permittivity": 13.8, "refractive_index": 1.67, "birefringence": 0.045, "lowest_optical_vibration_at_Γ_in_cm⁻¹": 46, "highest_vibration_at_Γ_without_the_longitudinal_shift_in_cm⁻¹": 798, "highest_vibration_at_Γ_with_the_longitudinal_shift_in_cm⁻¹": 818}, "structure": {"origin_choice": 2, "cell": {"a": 5.561, "c": 12.913}, "sites": [["Na", "4a", 0, 0.25, 0.125], ["I", "4b", 0, 0.25, 0.625], ["O", "16f", 0.1417, 0.0176, 0.7011]], "relaxed_in": "revPBE", "starting_structure": "a measured one from the Crystallography Open Database"}, "notes_on_the_results": {"notes": ["Electronic permittivity ε∞, with the ions held: 2.74 in the plane of a and b and 2.89 along c, with a mean of 2.79. Well below the gap and above the vibrations, the mean gives a refractive index of 1.670, and the birefringence is 0.045, with the higher index for a field along c.", "Born charges in e, as means over directions: Na +1.33, I +3.27 (principal values +2.99, +2.99 and +3.81), O −1.15 (principal values −1.65, −0.95 and −0.84).", "Static permittivity, with the ions free and the cell held: 10.4 in the plane of a and b and 20.7 along c, with a mean of 13.8. Of the 11.0 that the ions add to the mean, 5.31 comes from the vibration at 46 cm⁻¹ (kinetic energy 89% Na) and 4.30 from that at 92 cm⁻¹ (82% Na and 14% O). The polar vibrations' mean frequency, weighted by what each adds and taken over inverse squares, is 60 cm⁻¹.", "Optical vibrations at Γ, without the longitudinal shift, run from 46 to 798 cm⁻¹, and number 33. The lowest one's kinetic energy is 89% Na, and the highest one's 84% O and 16% I. With the field that a long polar wave brings, the highest frequency in any direction is 818 cm⁻¹."]}, "run_times": {"this_calculation": ["Our DFT code, revPBE DFPT Γ-point phonons, permittivity and Born charges with their ground state (12 atoms, 75 k-points, 144-point k-mesh for the field's response in a reduced basis): 65 s on 16 vCPUs (AMD EPYC)."]}}